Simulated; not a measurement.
{"subject": "A step of wet etching: the Si–O bond of Si(OH)₃–OB(OH)₃⁻, attacked in water by HF with H₃O⁺, with 3 further water molecules", "context": "The cluster is a free molecule that stands for one site of borosilicate glass, with no lattice to hold it. The etchant is met in acidified HF. Clusters and etchants are crossed systematically, so this needn't be a workable etch, and one step's rate isn't a film's etch rate.", "cluster_smiles": "O[B-](O)(O)[O:2][Si:1](O)(O)O", "etchant_smiles": "[FH:3].[OH3+]", "numbered_atoms": "1 is the centre, 2 leaves it, and 3 or an atom like it attacks. Protons on N, O, S and halogens are free to move, so the names are of the starting forms.", "total_charge": 0, "method": {"search": "A learned potential (OrbMol-v2), with a correction for the solvent that we fitted to DFT, searched at random for the complexes, intermediates and saddles, with protons passing directly or by way of the other molecules. It kept only paths on which the named etchant breaks the named bond, though a water may bind the centre too, and which leave the cluster's other bonds whole. So an attack by another of the molecules, on another bond or on a capping group may be faster. Most of that search ran on a quicker network that we taught to copy the potential, which then refined the lowest. All structures are closed shells, so no path by way of radicals, or of the solid's own electrons and holes, was searched.", "structures_and_vibrations": "B3LYP-D4 in PySCF, in a C-PCM continuum of water with SMD's radii (but at least 2 Å for metals), then converged the lowest candidates, followed each saddle downhill to both its ends by relaxations in short steps, and gave the vibrations, by differences of its forces. Its basis is def2-SVP on H to F, and def2-TZVP on heavier atoms without the main groups' f functions, with diffuse functions on N, chalcogens and halogens. Every structure, vibration and energy here is from DFT or beyond. ", "energies": "Final energies are single points by PySCF, in the def2-TZVPD basis with density fitting, in SMD's continuum of water at 25 °C, with SMD18's radii for Br and I and at least 2 Å for each metal. Elements past Kr have def2's scalar-relativistic core potentials, and there is no other relativity, no spin–orbit coupling and no counterpoise correction. The second continuum is C-PCM, with 1.2 times the van der Waals radii (1.32 Å for H, and at least 2.4 Å for metals) and no surface tensions. The values in a vacuum are on the same structures. There most ions with two or more negative charges don't bind their last electrons, which only the basis holds in. CCSD(T) is a composite estimate of its basis limit in a vacuum, with ωB97M-V's solvation energy added: Hartree–Fock in quadruple zeta, MP2's correlation extrapolated from triple and quadruple zeta (both by PySCF), and Psi4's DLPNO-CCSD(T) less its local MP2 in triple zeta, with its normal cut-offs, but for a tight one on pairs and looser ones on triples. The bases are jun-cc-pV(n+d)Z for H, B to F and Al to Cl, cc-pwCVnZ for the d block, and aug-cc-pwCVnZ less its highest diffuse shell for the heavier p block, with core potentials from Cu on. The d block's outer cores and the heavier p block's d shells are correlated, and other cores are frozen. On 14 small reactions of ours, the local approximation was 0.014 eV (0.6% of their mean size) from canonical CCSD(T) on average, and at most 0.04 eV (3%), and bound every complex a little too weakly.", "charges_and_bond_orders": "Charges, Wiberg's bond orders (both in intrinsic atomic orbitals) and frontier levels are ωB97M-V's in SMD. Atoms are numbered by their lines in that point's own structure, and angles are in degrees.", "free_energies": "A free energy adds to each method's energy the zero-point and thermal terms of a rigid rotor and harmonic oscillator, with Grimme's free-rotor entropy for soft modes, at 1 mol/L. Each state is the lowest arrangement that was found for it, with no symmetry number or entropy of conformers, so values are for one bond. Changes of conformer and of hydrogen bonds, the moves of protons away from an intermediate's centre or within the reactants' and products' complexes, and a metal's uptake of water are all taken to be fast.", "barriers_and_rates": "The barrier is the largest rise in free energy along the path, from the separate reactants, their complex, or any intermediate that is reached before that rise's top. B3LYP-D4, with estimated thermal terms, judges which minima off the path are so reached. But where such a minimum seemed deep enough to raise the barrier, and its way in lay within about 30 kJ/mol of that top, ωB97M-V at 25 °C settles it for all methods. Every method's barrier is along the path that is lowest by ωB97M-V, which needn't be its own lowest. Rates are Eyring's, with no tunnelling or recrossing. The continuum is that of pure water at 25 °C at every temperature, which is a rough stand-in for a hot or concentrated bath, and its own entropy is counted in the energy. Bringing molecules together costs a gas's entropy here, so a barrier from the separate reactants probably grows too fast with temperature, by roughly 15 kJ/mol in 100 K, and these rates give no reliable activation energy."}, "known_errors": "These calculations missed their check against measurements, in every method. On 31 measured rates of molecules in water, ωB97M-V's barriers are 13 kJ/mol (17%) off on average, which is over a hundredfold in rate. It orders 49 of 53 clearly different pairs of molecules' rates rightly, but its differences are about as far off as the measured ones are large. Against 19 etch rates of Si, Ge and their compounds, each taken as one site's barrier, it's 27 kJ/mol (30%) off, and orders only 16 of 21 clear pairs rightly, so it doesn't predict selectivities. Its 22 activation energies are 30 kJ/mol (51%) too low on average. No molecule tested an oxidation, fluoride's attack on Si, or any bond of Si or Ge but Si–O, and nothing tested HfO₂, ZrO₂, a low-k film or any III–V compound but AlN. For Si–O bonds, ωB97M-V's barriers are 13 kJ/mol (19%) too high on average for four methylsiloxanes with H₃O⁺ and OH⁻, but 30 (30%) too low against six etch rates of silica. In our own tests, three new searches in place of the one, with an earlier and less thorough way of following them up, moved 102 barriers by 4 kJ/mol (6%) on average, 13 of them by over 10, and by at most 26. Converging and vibrating the structures again in a triple-zeta basis on every atom moved 21 smaller cases' barriers by 1.2 kJ/mol (1.4%) on average, and by at most 4. The forces leave out the grid's response. Adding it, on a finer grid, moved 34 structures' free energies by 0.3 kJ/mol on average (0.4% of a typical barrier), and by at most 3.", "separate_reactants": {"about": "The zero of every level is the cluster alone at 1 mol/L, and the etchant together with its waters at 1 mol/L, each in the continuum. That leaves out the coming together of HF and H₃O⁺ from a dilute bath, whose free energy is +21 kJ/mol by ωB97M-V at 1 mol/L, from three waters round each.", "cluster": {"centre": "Si6", "centre's_charge": 1.94, "centre's_neighbours": [{"atoms": "Si6–O5", "group": "O(B), which leaves", "length_ang": 1.614, "bond_order": 0.78, "charge": -0.95, "hydrogen_bonds_accepted": 0}, {"atoms": "Si6–O7", "group": "OH", "length_ang": 1.648, "bond_order": 0.73, "charge": -0.95, "hydrogen_bonds_accepted": 0, "angle_from_the_leaving_atom": 108}, {"atoms": "Si6–O8", "group": "OH", "length_ang": 1.643, "bond_order": 0.74, "charge": -0.92, "hydrogen_bonds_accepted": 0, "angle_from_the_leaving_atom": 112}, {"atoms": "Si6–O9", "group": "OH", "length_ang": 1.647, "bond_order": 0.72, "charge": -0.92, "hydrogen_bonds_accepted": 0, "angle_from_the_leaving_atom": 114}], "highest_filled_eV": -10.25, "lowest_empty_eV": 0.654}, "etchant_with_its_waters": {"molecules": "HF + H₃O⁺ + 3 H₂O", "highest_filled_eV": -12.274, "imaginary_modes_counted_as_real_per_cm": ["30i"]}}, "mechanism": "associative: the centre takes a new group, and the bond breaks afterwards", "lowest_path_found": [{"point": "the reactants' complex", "molecules": "BSiH₇O₇ + HF + 4 H₂O", "free_energy_at_25_C_kJ_per_mol": {"ωB97M-V": -37.5, "PBE0-D3(BJ)": -40.1, "r²SCAN-D4": -40.6, "LC-ωPBE-D3(BJ)": -31.7, "ωB97M-V in C-PCM": -64.3}, "energy_without_thermal_terms_by_ωB97M-V_kJ_per_mol": -113.6, "centre": "Si6", "centre's_charge": 1.94, "centre's_neighbours": [{"atoms": "Si6–O5", "group": "O(B), which leaves", "length_ang": 1.61, "bond_order": 0.75, "charge": -0.89, "hydrogen_bonds_accepted": 0}, {"atoms": "Si6–O7", "group": "OH", "length_ang": 1.632, "bond_order": 0.77, "charge": -0.94, "hydrogen_bonds_accepted": 0, "angle_from_the_leaving_atom": 112}, {"atoms": "Si6–O8", "group": "OH", "length_ang": 1.641, "bond_order": 0.74, "charge": -0.92, "hydrogen_bonds_accepted": 0, "angle_from_the_leaving_atom": 110}, {"atoms": "Si6–O9", "group": "OH", "length_ang": 1.644, "bond_order": 0.72, "charge": -0.91, "hydrogen_bonds_accepted": 1, "angle_from_the_leaving_atom": 111}]}, {"point": "saddle 1", "what": "Between the two ends of its descents, Si6–F10 forms.", "unstable_mode_per_cm": "150i", "that_mode_mostly_changes": ["Si6–F10"], "free_energy_at_25_C_kJ_per_mol": {"ωB97M-V": 12.7, "PBE0-D3(BJ)": 13.8, "r²SCAN-D4": 7.8, "LC-ωPBE-D3(BJ)": 19.2, "ωB97M-V in C-PCM": -10.2}, "energy_without_thermal_terms_by_ωB97M-V_kJ_per_mol": -70.1, "centre": "Si6", "centre's_charge": 1.91, "centre's_neighbours": [{"atoms": "Si6–O5", "group": "O(B), which leaves", "length_ang": 1.614, "bond_order": 0.73, "charge": -0.88, "hydrogen_bonds_accepted": 0}, {"atoms": "Si6–O7", "group": "OH", "length_ang": 1.681, "bond_order": 0.67, "charge": -0.89, "hydrogen_bonds_accepted": 1, "angle_from_the_leaving_atom": 119}, {"atoms": "Si6–O8", "group": "OH", "length_ang": 1.659, "bond_order": 0.73, "charge": -0.92, "hydrogen_bonds_accepted": 0, "angle_from_the_leaving_atom": 119}, {"atoms": "Si6–O9", "group": "OH", "length_ang": 1.712, "bond_order": 0.6, "charge": -0.89, "hydrogen_bonds_accepted": 1, "angle_from_the_leaving_atom": 98}, {"atoms": "Si6–F10", "group": "F", "length_ang": 2.063, "bond_order": 0.27, "charge": -0.64, "hydrogen_bonds_accepted": 1, "angle_from_the_leaving_atom": 87}]}, {"point": "intermediate 1", "what": "an adduct", "molecules": "BSiH₇O₇F⁻ + H₃O⁺ + 3 H₂O", "free_energy_at_25_C_kJ_per_mol": {"ωB97M-V": 0.6, "PBE0-D3(BJ)": 1.1, "r²SCAN-D4": -4.9, "LC-ωPBE-D3(BJ)": 6.3, "ωB97M-V in C-PCM": -22.2}, "energy_without_thermal_terms_by_ωB97M-V_kJ_per_mol": -82.4, "centre": "Si6", "centre's_charge": 1.91, "centre's_neighbours": [{"atoms": "Si6–O5", "group": "O(B), which leaves", "length_ang": 1.63, "bond_order": 0.71, "charge": -0.9, "hydrogen_bonds_accepted": 0}, {"atoms": "Si6–O7", "group": "OH", "length_ang": 1.697, "bond_order": 0.65, "charge": -0.89, "hydrogen_bonds_accepted": 1, "angle_from_the_leaving_atom": 120}, {"atoms": "Si6–O8", "group": "OH", "length_ang": 1.674, "bond_order": 0.72, "charge": -0.92, "hydrogen_bonds_accepted": 0, "angle_from_the_leaving_atom": 120}, {"atoms": "Si6–O9", "group": "OH", "length_ang": 1.774, "bond_order": 0.52, "charge": -0.85, "hydrogen_bonds_accepted": 1, "angle_from_the_leaving_atom": 92}, {"atoms": "Si6–F10", "group": "F", "length_ang": 1.802, "bond_order": 0.43, "charge": -0.63, "hydrogen_bonds_accepted": 1, "angle_from_the_leaving_atom": 92}]}, {"point": "saddle 2", "what": "Between the two ends of its descents, H24 moves from O11 to O9.", "unstable_mode_per_cm": "436i", "that_mode_mostly_changes": ["O9–H24", "O11–H24"], "free_energy_at_25_C_kJ_per_mol": {"ωB97M-V": -5.1, "PBE0-D3(BJ)": -4.7, "r²SCAN-D4": -11.0, "LC-ωPBE-D3(BJ)": 0.3, "ωB97M-V in C-PCM": -29.1}, "energy_without_thermal_terms_by_ωB97M-V_kJ_per_mol": -83.2, "note": "By ωB97M-V, with the thermal terms, it lies under a neighbouring minimum, and so is no barrier from that side.", "centre": "Si6", "centre's_charge": 1.91, "centre's_neighbours": [{"atoms": "Si6–O5", "group": "O(B), which leaves", "length_ang": 1.626, "bond_order": 0.72, "charge": -0.9, "hydrogen_bonds_accepted": 0}, {"atoms": "Si6–O7", "group": "OH", "length_ang": 1.693, "bond_order": 0.66, "charge": -0.89, "hydrogen_bonds_accepted": 1, "angle_from_the_leaving_atom": 120}, {"atoms": "Si6–O8", "group": "OH", "length_ang": 1.67, "bond_order": 0.72, "charge": -0.92, "hydrogen_bonds_accepted": 0, "angle_from_the_leaving_atom": 120}, {"atoms": "Si6–O9", "group": "OH", "length_ang": 1.802, "bond_order": 0.48, "charge": -0.8, "hydrogen_bonds_accepted": 1, "angle_from_the_leaving_atom": 91}, {"atoms": "Si6–F10", "group": "F", "length_ang": 1.782, "bond_order": 0.44, "charge": -0.63, "hydrogen_bonds_accepted": 1, "angle_from_the_leaving_atom": 93}], "other_changing_bonds": [{"atoms": "O9–H24", "length_ang": 1.255, "bond_order": 0.37}, {"atoms": "O11–H24", "length_ang": 1.163, "bond_order": 0.46}]}, {"point": "intermediate 2", "what": "an adduct", "molecules": "BSiH₈O₇F + 4 H₂O", "free_energy_at_25_C_kJ_per_mol": {"ωB97M-V": -16.9, "PBE0-D3(BJ)": -6.9, "r²SCAN-D4": -13.5, "LC-ωPBE-D3(BJ)": -3.9, "ωB97M-V in C-PCM": -39.6}, "energy_without_thermal_terms_by_ωB97M-V_kJ_per_mol": -99.9, "centre": "Si6", "centre's_charge": 1.92, "centre's_neighbours": [{"atoms": "Si6–O5", "group": "O(B), which leaves", "length_ang": 1.616, "bond_order": 0.73, "charge": -0.9, "hydrogen_bonds_accepted": 0}, {"atoms": "Si6–O7", "group": "OH", "length_ang": 1.663, "bond_order": 0.71, "charge": -0.9, "hydrogen_bonds_accepted": 1, "angle_from_the_leaving_atom": 119}, {"atoms": "Si6–O8", "group": "OH", "length_ang": 1.659, "bond_order": 0.73, "charge": -0.91, "hydrogen_bonds_accepted": 0, "angle_from_the_leaving_atom": 120}, {"atoms": "Si6–O9", "group": "OH₂", "length_ang": 1.965, "bond_order": 0.35, "charge": -0.7, "hydrogen_bonds_accepted": 0, "angle_from_the_leaving_atom": 87}, {"atoms": "Si6–F10", "group": "F", "length_ang": 1.725, "bond_order": 0.49, "charge": -0.62, "hydrogen_bonds_accepted": 1, "angle_from_the_leaving_atom": 96}]}, {"point": "saddle 3", "what": "Between the two ends of its descents, H15 moves from O14 to O5.", "unstable_mode_per_cm": "378i", "that_mode_mostly_changes": ["O14–H15", "O5–H15"], "free_energy_at_25_C_kJ_per_mol": {"ωB97M-V": -4.2, "PBE0-D3(BJ)": 0.2, "r²SCAN-D4": -8.4, "LC-ωPBE-D3(BJ)": 2.7, "ωB97M-V in C-PCM": -33.5}, "energy_without_thermal_terms_by_ωB97M-V_kJ_per_mol": -81.7, "centre": "Si6", "centre's_charge": 1.93, "centre's_neighbours": [{"atoms": "Si6–O5", "group": "OH(B), which leaves", "length_ang": 1.7, "bond_order": 0.59, "charge": -0.79, "hydrogen_bonds_accepted": 0}, {"atoms": "Si6–O7", "group": "OH", "length_ang": 1.657, "bond_order": 0.73, "charge": -0.91, "hydrogen_bonds_accepted": 0, "angle_from_the_leaving_atom": 117}, {"atoms": "Si6–O8", "group": "OH", "length_ang": 1.654, "bond_order": 0.74, "charge": -0.91, "hydrogen_bonds_accepted": 0, "angle_from_the_leaving_atom": 118}, {"atoms": "Si6–O9", "group": "OH₂", "length_ang": 1.897, "bond_order": 0.39, "charge": -0.71, "hydrogen_bonds_accepted": 0, "angle_from_the_leaving_atom": 89}, {"atoms": "Si6–F10", "group": "F", "length_ang": 1.69, "bond_order": 0.53, "charge": -0.64, "hydrogen_bonds_accepted": 0, "angle_from_the_leaving_atom": 92}], "other_changing_bonds": [{"atoms": "O5–H15", "length_ang": 1.149, "bond_order": 0.46}, {"atoms": "O14–H15", "length_ang": 1.277, "bond_order": 0.36}]}, {"point": "intermediate 3", "what": "an adduct", "molecules": "BSiH₈O₇F + 4 H₂O", "free_energy_at_25_C_kJ_per_mol": {"ωB97M-V": -7.6, "PBE0-D3(BJ)": -4.1, "r²SCAN-D4": -10.8, "LC-ωPBE-D3(BJ)": -0.1, "ωB97M-V in C-PCM": -32.8}, "energy_without_thermal_terms_by_ωB97M-V_kJ_per_mol": -90.9, "centre": "Si6", "centre's_charge": 1.94, "centre's_neighbours": [{"atoms": "Si6–O5", "group": "OH(B), which leaves", "length_ang": 1.86, "bond_order": 0.42, "charge": -0.73, "hydrogen_bonds_accepted": 0}, {"atoms": "Si6–O7", "group": "OH", "length_ang": 1.658, "bond_order": 0.73, "charge": -0.91, "hydrogen_bonds_accepted": 0, "angle_from_the_leaving_atom": 87}, {"atoms": "Si6–O8", "group": "OH", "length_ang": 1.647, "bond_order": 0.74, "charge": -0.92, "hydrogen_bonds_accepted": 1, "angle_from_the_leaving_atom": 91}, {"atoms": "Si6–O9", "group": "OH₂", "length_ang": 1.725, "bond_order": 0.56, "charge": -0.74, "hydrogen_bonds_accepted": 0, "angle_from_the_leaving_atom": 87}, {"atoms": "Si6–F10", "group": "F", "length_ang": 1.685, "bond_order": 0.52, "charge": -0.64, "hydrogen_bonds_accepted": 0, "angle_from_the_leaving_atom": 175}]}, {"point": "saddle 4", "what": "Between the two ends of its descents, H28 moves from O9 to O13.", "unstable_mode_per_cm": "327i", "that_mode_mostly_changes": ["O13–H28", "O9–H28"], "free_energy_at_25_C_kJ_per_mol": {"ωB97M-V": -9.0, "PBE0-D3(BJ)": -6.5, "r²SCAN-D4": -13.8, "LC-ωPBE-D3(BJ)": -2.3, "ωB97M-V in C-PCM": -33.5}, "energy_without_thermal_terms_by_ωB97M-V_kJ_per_mol": -89.1, "note": "By ωB97M-V, with the thermal terms, it lies under a neighbouring minimum, and so is no barrier from that side.", "centre": "Si6", "centre's_charge": 1.94, "centre's_neighbours": [{"atoms": "Si6–O5", "group": "OH(B), which leaves", "length_ang": 1.869, "bond_order": 0.41, "charge": -0.73, "hydrogen_bonds_accepted": 0}, {"atoms": "Si6–O7", "group": "OH", "length_ang": 1.66, "bond_order": 0.73, "charge": -0.92, "hydrogen_bonds_accepted": 0, "angle_from_the_leaving_atom": 87}, {"atoms": "Si6–O8", "group": "OH", "length_ang": 1.649, "bond_order": 0.74, "charge": -0.92, "hydrogen_bonds_accepted": 1, "angle_from_the_leaving_atom": 91}, {"atoms": "Si6–O9", "group": "OH₂", "length_ang": 1.712, "bond_order": 0.58, "charge": -0.77, "hydrogen_bonds_accepted": 0, "angle_from_the_leaving_atom": 87}, {"atoms": "Si6–F10", "group": "F", "length_ang": 1.689, "bond_order": 0.52, "charge": -0.64, "hydrogen_bonds_accepted": 0, "angle_from_the_leaving_atom": 176}], "other_changing_bonds": [{"atoms": "O9–H28", "length_ang": 1.145, "bond_order": 0.47}, {"atoms": "O13–H28", "length_ang": 1.281, "bond_order": 0.35}]}, {"point": "intermediate 4", "what": "an adduct", "molecules": "BSiH₈O₇F + 4 H₂O", "free_energy_at_25_C_kJ_per_mol": {"ωB97M-V": -29.4, "PBE0-D3(BJ)": -23.2, "r²SCAN-D4": -26.8, "LC-ωPBE-D3(BJ)": -20.9, "ωB97M-V in C-PCM": -55.6}, "energy_without_thermal_terms_by_ωB97M-V_kJ_per_mol": -108.3, "centre": "Si6", "centre's_charge": 1.92, "centre's_neighbours": [{"atoms": "Si6–O5", "group": "OH(B), which leaves", "length_ang": 1.918, "bond_order": 0.37, "charge": -0.71, "hydrogen_bonds_accepted": 0}, {"atoms": "Si6–O7", "group": "OH", "length_ang": 1.646, "bond_order": 0.75, "charge": -0.94, "hydrogen_bonds_accepted": 0, "angle_from_the_leaving_atom": 91}, {"atoms": "Si6–O8", "group": "OH", "length_ang": 1.682, "bond_order": 0.67, "charge": -0.88, "hydrogen_bonds_accepted": 1, "angle_from_the_leaving_atom": 86}, {"atoms": "Si6–O9", "group": "OH", "length_ang": 1.668, "bond_order": 0.71, "charge": -0.92, "hydrogen_bonds_accepted": 0, "angle_from_the_leaving_atom": 85}, {"atoms": "Si6–F10", "group": "F", "length_ang": 1.703, "bond_order": 0.51, "charge": -0.65, "hydrogen_bonds_accepted": 0, "angle_from_the_leaving_atom": 177}]}, {"point": "saddle 5", "what": "Between the two ends of its descents, Si6–O5 breaks.", "unstable_mode_per_cm": "138i", "that_mode_mostly_changes": ["O5–Si6"], "free_energy_at_25_C_kJ_per_mol": {"ωB97M-V": -17.3, "PBE0-D3(BJ)": -8.4, "r²SCAN-D4": -13.4, "LC-ωPBE-D3(BJ)": -4.1, "ωB97M-V in C-PCM": -41.1}, "energy_without_thermal_terms_by_ωB97M-V_kJ_per_mol": -100.6, "centre": "Si6", "centre's_charge": 1.95, "centre's_neighbours": [{"atoms": "Si6–O5", "group": "OH(B), which leaves", "length_ang": 2.234, "bond_order": 0.23, "charge": -0.74, "hydrogen_bonds_accepted": 0}, {"atoms": "Si6–O7", "group": "OH", "length_ang": 1.676, "bond_order": 0.66, "charge": -0.86, "hydrogen_bonds_accepted": 2, "angle_from_the_leaving_atom": 82}, {"atoms": "Si6–O8", "group": "OH", "length_ang": 1.641, "bond_order": 0.75, "charge": -0.91, "hydrogen_bonds_accepted": 0, "angle_from_the_leaving_atom": 83}, {"atoms": "Si6–O9", "group": "OH", "length_ang": 1.63, "bond_order": 0.78, "charge": -0.93, "hydrogen_bonds_accepted": 0, "angle_from_the_leaving_atom": 85}, {"atoms": "Si6–F10", "group": "F", "length_ang": 1.65, "bond_order": 0.56, "charge": -0.62, "hydrogen_bonds_accepted": 0, "angle_from_the_leaving_atom": 177}]}, {"point": "the products' complex", "molecules": "BH₅O₄ + SiH₃O₃F + 4 H₂O", "free_energy_at_25_C_kJ_per_mol": {"ωB97M-V": -46.6, "PBE0-D3(BJ)": -47.5, "r²SCAN-D4": -48.0, "LC-ωPBE-D3(BJ)": -37.9, "ωB97M-V in C-PCM": -75.7}, "energy_without_thermal_terms_by_ωB97M-V_kJ_per_mol": -116.6, "centre": "Si6", "centre's_charge": 2.0, "centre's_neighbours": [{"atoms": "Si6–O5", "group": "OH(B), which leaves", "length_ang": 3.598, "bond_order": 0, "charge": -0.74, "hydrogen_bonds_accepted": 1}, {"atoms": "Si6–O7", "group": "OH", "length_ang": 1.628, "bond_order": 0.76, "charge": -0.92, "hydrogen_bonds_accepted": 0}, {"atoms": "Si6–O8", "group": "OH", "length_ang": 1.625, "bond_order": 0.76, "charge": -0.92, "hydrogen_bonds_accepted": 1}, {"atoms": "Si6–O9", "group": "OH", "length_ang": 1.613, "bond_order": 0.81, "charge": -0.95, "hydrogen_bonds_accepted": 0}, {"atoms": "Si6–F10", "group": "F", "length_ang": 1.612, "bond_order": 0.61, "charge": -0.59, "hydrogen_bonds_accepted": 0}]}], "barrier": {"at_25_C_kJ_per_mol": {"ωB97M-V": 50.2, "PBE0-D3(BJ)": 53.8, "r²SCAN-D4": 48.4, "LC-ωPBE-D3(BJ)": 51.0, "ωB97M-V in C-PCM": 54.1}, "range_over_the_methods_kJ_per_mol": 5.7, "that_range_as_percent_of_ωB97M-V's_barrier": 11, "by_ωB97M-V_it_runs": "from the reactants' complex to saddle 1", "its_parts_by_ωB97M-V_kJ_per_mol": {"energy_in_a_vacuum": 64.3, "the_continuum": -20.8, "zero_point_energy": 3.1, "thermal_enthalpy": -2.9, "minus_T_times_entropy": 6.4}, "the_same_rise_by_the_structures'_B3LYP-D4_kJ_per_mol": 59.8}, "rates": [{"celsius": 25, "barrier_by_ωB97M-V_kJ_per_mol": 50.2, "log10_of_the_rate_per_second_with_1_mol_per_L_of_etchant_with_its_parts_together": {"ωB97M-V": 4.0, "PBE0-D3(BJ)": 3.4, "r²SCAN-D4": 4.3, "LC-ωPBE-D3(BJ)": 3.9, "ωB97M-V in C-PCM": 3.3}}, {"celsius": 80, "barrier_by_ωB97M-V_kJ_per_mol": 51.3, "log10_of_the_rate_per_second_with_1_mol_per_L_of_etchant_with_its_parts_together": {"ωB97M-V": 5.3, "PBE0-D3(BJ)": 4.7, "r²SCAN-D4": 5.5, "LC-ωPBE-D3(BJ)": 5.2, "ωB97M-V in C-PCM": 4.7}}], "another_path": {"mechanism": "associative: the centre takes a new group, and the bond breaks afterwards", "points": ["the reactants' complex", {"point": "saddle 6", "what": "Between the two ends of its descents, Si6–F10 forms, H23 moves from O1 to O11 and H24 moves from O11 to O9.", "unstable_mode_per_cm": "191i", "that_mode_mostly_changes": ["Si6–F10"], "free_energy_at_25_C_kJ_per_mol": {"ωB97M-V": 16.5, "PBE0-D3(BJ)": 21.6, "r²SCAN-D4": 11.7, "LC-ωPBE-D3(BJ)": 25.7, "ωB97M-V in C-PCM": 0.2}, "energy_without_thermal_terms_by_ωB97M-V_kJ_per_mol": -68.4, "centre": "Si6", "centre's_charge": 1.91, "centre's_neighbours": [{"atoms": "Si6–O5", "group": "O(B), which leaves", "length_ang": 1.607, "bond_order": 0.75, "charge": -0.89, "hydrogen_bonds_accepted": 0}, {"atoms": "Si6–O7", "group": "OH", "length_ang": 1.667, "bond_order": 0.7, "charge": -0.89, "hydrogen_bonds_accepted": 1, "angle_from_the_leaving_atom": 118}, {"atoms": "Si6–O8", "group": "OH", "length_ang": 1.647, "bond_order": 0.75, "charge": -0.91, "hydrogen_bonds_accepted": 0, "angle_from_the_leaving_atom": 118}, {"atoms": "Si6–O9", "group": "OH", "length_ang": 1.713, "bond_order": 0.6, "charge": -0.87, "hydrogen_bonds_accepted": 1, "angle_from_the_leaving_atom": 98}, {"atoms": "Si6–F10", "group": "F", "length_ang": 2.197, "bond_order": 0.22, "charge": -0.66, "hydrogen_bonds_accepted": 2, "angle_from_the_leaving_atom": 86}], "other_changing_bonds": [{"atoms": "O1–H23", "length_ang": 1.455, "bond_order": 0.23}, {"atoms": "O9–H24", "length_ang": 1.543, "bond_order": 0.18}, {"atoms": "O11–H23", "length_ang": 1.057, "bond_order": 0.6}, {"atoms": "O11–H24", "length_ang": 1.032, "bond_order": 0.65}]}, "intermediate 2", "saddle 3", "intermediate 3", "saddle 4", "intermediate 4", "saddle 5", "the products' complex"], "barrier_at_25_C_kJ_per_mol": {"ωB97M-V": 53.9, "PBE0-D3(BJ)": 61.6, "r²SCAN-D4": 52.3, "LC-ωPBE-D3(BJ)": 57.4, "ωB97M-V in C-PCM": 64.6}}, "net_reaction": {"about": "That bond's reaction with the neutral reagent, between separate molecules in the continuum with no explicit water, each at 1 mol/L but for water, which is pure. Against eight measured equilibria, ωB97M-V's net reactions are 28 kJ/mol (109%) too favourable for the four in which HF replaces a borate's OH, and 6 (47%) off on average for the rest. Against the NBS tables (Wagman et al., J. Phys. Chem. Ref. Data 11, Suppl. 2, 1982), ωB97M-V in SMD hydrates a lone HF 14 kJ/mol (43%) too weakly, and a water 4 kJ/mol (16%) too strongly, which by itself makes the side with HF too high.", "smiles": "F + O[B-](O)(O)O[Si](O)(O)O >> O[B-](O)(O)O + O[Si](O)(O)F", "free_energy_at_25_C_kJ_per_mol": {"ωB97M-V": -22.9, "PBE0-D3(BJ)": -22.2, "r²SCAN-D4": -24.3, "LC-ωPBE-D3(BJ)": -22.4, "CCSD(T)": -24.1, "ωB97M-V in C-PCM": -12.1}, "energy_without_thermal_terms_by_ωB97M-V_kJ_per_mol": -8.0}, "starts_in_the_search": 9798, "series": ["Si(OH)₃ bound to a glass's dopant through O, in which what changes is the group that leaves", "Si(OH)₃–OB(OH)₃⁻ with each etchant"], "structures_ang": {"the separate cluster": ["O 0.660 1.248 1.490", "B -0.306 0.171 1.247", "O -1.545 0.783 0.691", "O -0.539 -0.553 2.501", "O 0.184 -0.794 0.209", "Si 0.475 -0.448 -1.340", "O -0.612 0.690 -1.827", "O 0.408 -1.780 -2.300", "O 2.016 0.052 -1.638", "H 1.458 0.896 1.908", "H -1.823 1.538 1.226", "H -1.114 -1.315 2.348", "H -1.157 0.959 -1.045", "H -0.431 -2.262 -2.340", "H 2.328 0.815 -1.130"], "the reactants' complex": ["O -1.046 -0.757 -0.902", "B 0.048 -1.639 -0.209", "O 0.526 -2.564 -1.256", "O -0.584 -2.295 0.909", "O 1.158 -0.843 0.208", "Si 1.630 0.617 0.696", "O 1.089 0.979 2.192", "O 3.269 0.715 0.703", "O 1.131 1.781 -0.352", "F 1.723 -1.596 -3.101", "O 0.298 0.684 -2.707", "O -2.385 0.754 0.662", "O -1.167 3.170 0.268", "O -1.133 -0.452 2.807", "H -0.679 -0.200 -1.645", "H -0.164 -3.167 -1.574", "H -1.330 -2.853 0.648", "H 0.276 0.507 2.507", "H -1.353 -0.778 3.692", "H 0.911 1.492 -1.271", "H 3.757 0.161 1.330", "H 1.214 -2.030 -2.313", "H 0.886 -0.019 -3.062", "H -0.080 1.148 -3.470", "H -2.097 0.439 1.547", "H -2.005 1.665 0.573", "H -1.045 3.698 1.072", "H -1.591 -0.140 -0.273", "H -0.974 -1.248 2.235", "H -0.284 2.770 0.086"], "saddle 1": ["O -0.421 1.176 2.061", "B -1.204 0.168 1.331", "O -1.724 0.928 0.029", "O -2.387 -0.288 2.011", "O -0.365 -0.924 0.983", "Si 0.431 -1.818 -0.100", "O 1.194 -1.050 -1.385", "O 0.938 -3.334 0.345", "O -0.920 -2.343 -1.011", "F 2.153 -1.252 0.884", "O 2.058 1.085 1.622", "O -3.037 -0.778 -1.416", "O 0.233 1.479 -1.687", "O 2.388 2.608 -0.443", "H 1.641 2.287 -1.006", "H -0.998 1.234 -0.592", "H -2.921 0.446 2.346", "H 2.105 -0.797 -1.171", "H 2.255 1.678 0.815", "H -0.712 -2.910 -1.767", "H 1.758 -3.319 0.860", "H -2.330 0.328 -0.523", "H 1.048 1.201 1.828", "H 2.147 0.096 1.315", "H -2.309 -1.451 -1.302", "H -3.813 -1.156 -0.974", "H 0.562 0.548 -1.761", "H -0.071 1.733 -2.572", "H 3.194 2.425 -0.951", "H -0.895 2.002 2.233"], "intermediate 1": ["O -0.523 1.206 2.106", "B -1.250 0.196 1.343", "O -1.670 0.940 -0.028", "O -2.493 -0.143 1.984", "O -0.406 -0.905 1.050", "Si 0.476 -1.781 -0.004", "O 0.823 -1.166 -1.547", "O 0.978 -3.321 0.417", "O 1.992 -1.097 0.614", "F -1.008 -2.516 -0.714", "O 1.985 1.141 1.653", "O -2.911 -0.828 -1.505", "O 0.415 1.510 -1.606", "O 2.378 2.838 -0.283", "H 1.712 2.426 -0.888", "H -0.899 1.242 -0.591", "H -2.870 -0.951 1.607", "H 0.208 -1.480 -2.226", "H 2.204 1.825 0.936", "H 2.795 -1.338 0.131", "H 0.349 -4.010 0.158", "H -2.224 0.329 -0.613", "H 0.989 1.259 1.873", "H 2.037 0.173 1.186", "H -3.787 -1.082 -1.175", "H -2.307 -1.563 -1.245", "H 0.671 0.554 -1.696", "H 0.137 1.795 -2.490", "H 3.234 2.735 -0.727", "H -1.031 2.011 2.279"], "saddle 2": ["O -0.543 1.211 2.109", "B -1.265 0.202 1.349", "O -1.690 0.943 -0.027", "O -2.508 -0.149 1.985", "O -0.416 -0.897 1.050", "Si 0.457 -1.779 -0.001", "O 0.839 -1.153 -1.527", "O 0.989 -3.302 0.431", "O 1.988 -1.082 0.645", "F -0.999 -2.515 -0.718", "O 2.006 1.117 1.646", "O -2.926 -0.831 -1.513", "O 0.401 1.525 -1.597", "O 2.408 2.847 -0.315", "H 1.727 2.435 -0.902", "H -0.920 1.250 -0.588", "H -2.881 -0.955 1.601", "H 0.245 -1.467 -2.225", "H 2.228 1.795 0.938", "H 2.802 -1.300 0.168", "H 0.382 -4.008 0.167", "H -2.240 0.331 -0.613", "H 1.029 1.257 1.871", "H 2.029 0.068 1.144", "H -3.801 -1.089 -1.185", "H -2.321 -1.565 -1.258", "H 0.668 0.574 -1.683", "H 0.125 1.806 -2.483", "H 3.252 2.731 -0.778", "H -1.068 1.999 2.309"], "intermediate 2": ["O -0.318 1.485 2.546", "B -0.919 0.457 1.726", "O -1.324 1.214 0.335", "O -2.165 -0.016 2.261", "O 0.043 -0.557 1.436", "Si 0.821 -1.439 0.327", "O 1.189 -0.746 -1.140", "O 1.555 -2.860 0.767", "O 2.473 -0.616 1.000", "F -0.578 -2.250 -0.276", "O 2.127 1.938 1.439", "O -2.473 -0.587 -1.252", "O 0.843 1.957 -1.037", "O -0.544 -0.978 -3.252", "H -1.361 -0.742 -2.764", "H -0.551 1.578 -0.187", "H -2.446 -0.835 1.830", "H 0.571 -0.928 -1.891", "H 1.841 2.203 0.541", "H 3.272 -0.762 0.469", "H 1.038 -3.648 0.544", "H -1.842 0.621 -0.283", "H 1.270 1.876 1.934", "H 2.398 0.383 1.169", "H -3.424 -0.771 -1.196", "H -2.017 -1.354 -0.846", "H 1.100 1.022 -1.232", "H 0.750 2.405 -1.891", "H -0.388 -0.238 -3.859", "H -0.942 2.185 2.783"], "saddle 3": ["O -0.908 0.576 2.421", "B -1.081 -0.024 1.108", "O -1.502 1.013 0.171", "O -1.944 -1.212 1.123", "O 0.276 -0.534 0.588", "Si 0.787 -1.970 -0.165", "O 1.428 -1.836 -1.688", "O 0.361 -3.404 0.540", "O -0.888 -2.073 -1.048", "F 2.294 -1.888 0.597", "O 0.706 2.764 2.314", "O -1.078 0.257 -2.325", "O 1.204 1.871 -2.192", "O 1.830 1.313 0.362", "H 1.034 0.327 0.519", "H -1.777 0.446 -2.969", "H -2.865 -0.979 1.307", "H 2.391 -1.746 -1.708", "H 1.487 2.002 0.994", "H -0.998 -1.314 -1.693", "H 1.004 -3.736 1.184", "H -2.285 1.487 0.484", "H 0.165 3.526 2.056", "H 0.064 2.016 2.434", "H -1.575 -1.904 -0.333", "H -1.382 0.638 -1.453", "H 0.430 1.285 -2.363", "H 1.895 1.561 -2.796", "H 1.640 1.623 -0.567", "H -0.712 -0.085 3.099"], "intermediate 3": ["O 2.366 -1.797 -0.652", "B 0.994 -2.171 -0.359", "O 0.872 -3.576 -0.100", "O 0.102 -1.649 -1.398", "O 0.555 -1.403 0.951", "Si 0.867 0.293 1.648", "O 1.165 -0.457 3.096", "O 2.005 0.589 0.495", "O -0.785 0.636 1.284", "F 1.004 1.849 2.282", "O -1.918 1.962 -1.694", "O 0.601 1.025 -2.052", "O -2.133 -0.532 -0.445", "O -1.749 2.942 0.829", "H 2.993 -2.298 -0.110", "H -0.052 -3.859 -0.065", "H 0.149 -2.189 -2.200", "H 1.300 0.148 3.840", "H 2.307 -0.214 -0.002", "H -1.108 1.613 1.219", "H -1.858 2.765 -0.141", "H -2.276 2.376 -2.493", "H 0.200 -2.028 1.602", "H -0.979 1.707 -1.906", "H 0.425 0.064 -1.923", "H 1.137 1.245 -1.268", "H -2.286 0.253 -1.017", "H -1.359 0.069 0.587", "H -1.413 -1.043 -0.902", "H -1.126 3.682 0.892"], "saddle 4": ["O 2.356 -1.797 -0.665", "B 0.988 -2.172 -0.358", "O 0.867 -3.580 -0.113", "O 0.085 -1.643 -1.390", "O 0.563 -1.413 0.955", "Si 0.857 0.296 1.651", "O 1.170 -0.455 3.098", "O 1.999 0.588 0.497", "O -0.785 0.618 1.292", "F 1.009 1.853 2.287", "O -1.906 1.934 -1.694", "O 0.621 1.030 -2.056", "O -2.083 -0.489 -0.428", "O -1.771 2.968 0.837", "H 2.988 -2.298 -0.129", "H -0.057 -3.862 -0.060", "H 0.109 -2.191 -2.189", "H 1.304 0.152 3.840", "H 2.299 -0.214 0.000", "H -1.098 1.584 1.253", "H -1.866 2.773 -0.128", "H -2.295 2.302 -2.501", "H 0.190 -2.034 1.600", "H -0.963 1.702 -1.913", "H 0.438 0.070 -1.929", "H 1.148 1.246 -1.263", "H -2.238 0.295 -1.011", "H -1.401 0.043 0.517", "H -1.374 -1.022 -0.891", "H -1.155 3.716 0.891"], "intermediate 4": ["O 1.434 -1.659 0.497", "B 0.055 -1.259 0.576", "O -0.673 -1.814 -0.682", "O -0.684 -1.717 1.722", "O -0.020 0.225 0.520", "Si -0.914 1.641 1.455", "O -1.192 0.657 2.745", "O -2.004 1.647 0.174", "O 0.526 2.463 1.271", "F -1.675 2.963 2.212", "O 0.448 -1.107 -2.912", "O -2.988 -0.676 -0.817", "O 3.487 -0.093 -0.390", "O 1.395 1.075 -1.607", "H 3.875 0.376 0.364", "H -0.214 -1.588 -1.562", "H -0.258 -2.469 2.156", "H -0.996 -0.296 2.579", "H 1.432 2.015 -1.838", "H 0.479 3.380 1.579", "H -2.677 2.340 0.251", "H -1.623 -1.450 -0.745", "H 1.189 -1.670 -3.184", "H 0.856 -0.262 -2.601", "H -2.709 0.199 -0.440", "H -3.639 -1.031 -0.193", "H 1.545 -2.614 0.380", "H 2.282 0.830 -1.235", "H 0.461 0.586 -0.275", "H 2.801 -0.691 0.001"], "saddle 5": ["O 0.118 -1.726 -0.714", "B 1.411 -0.781 -0.814", "O 2.254 -1.109 0.289", "O 1.947 -0.970 -2.144", "O 0.934 0.594 -0.733", "Si -0.499 1.460 -2.211", "O -1.496 0.273 -1.573", "O -0.279 2.830 -1.336", "O 0.580 0.974 -3.332", "F -1.601 2.124 -3.243", "O -2.187 0.283 1.142", "O -0.766 -2.051 1.684", "O 1.029 -0.826 3.398", "O 0.241 1.298 1.820", "H -0.167 -1.898 0.258", "H 2.693 -1.963 0.172", "H 1.983 -1.896 -2.419", "H 1.195 0.251 -3.047", "H 0.425 2.837 -0.673", "H -1.419 -1.318 1.629", "H -2.329 0.148 -2.057", "H -0.636 -1.224 -1.114", "H -3.083 0.612 1.313", "H -2.059 0.321 0.168", "H -0.103 -1.728 2.342", "H 0.732 0.856 0.199", "H 0.686 -0.725 4.298", "H 0.825 0.027 2.947", "H 0.286 2.239 2.048", "H -0.717 1.088 1.701"], "the products' complex": ["O -0.759 1.426 -0.252", "B 0.226 0.856 0.852", "O -0.348 1.253 2.121", "O 0.331 -0.574 0.742", "O 1.532 1.424 0.550", "Si 3.056 -1.005 -1.622", "O 3.231 -1.578 -3.137", "O 2.666 0.572 -1.638", "O 2.038 -1.879 -0.725", "F 4.546 -1.174 -1.029", "O -1.941 -0.348 3.639", "O -3.107 0.289 -0.131", "O 0.186 1.299 -2.707", "O -2.130 -1.765 1.352", "H -1.683 1.007 -0.227", "H -0.519 2.204 2.177", "H -0.507 -1.049 0.925", "H 1.364 -1.391 -0.152", "H 2.277 0.957 -0.788", "H -2.880 -0.552 0.341", "H 2.450 -1.661 -3.704", "H -0.414 1.346 -1.197", "H -1.381 0.297 3.133", "H -2.747 0.140 3.866", "H -3.429 0.018 -1.004", "H 1.562 2.382 0.681", "H 1.115 1.031 -2.534", "H -0.198 0.568 -3.216", "H -2.174 -1.393 2.271", "H -2.364 -2.703 1.414"], "saddle 6": ["O -0.074 1.474 2.162", "B -0.776 0.521 1.287", "O -1.188 1.403 0.000", "O -1.993 0.048 1.849", "O 0.131 -0.505 0.881", "Si 1.168 -1.129 -0.175", "O 1.284 -0.412 -1.675", "O 1.579 -2.717 -0.020", "O 2.597 -0.448 0.479", "F -0.589 -2.038 -1.131", "O 2.155 1.983 1.149", "O -2.227 -0.131 -1.809", "O 1.068 2.319 -1.231", "O -2.441 -2.494 0.713", "H -1.717 -2.401 0.043", "H -0.427 1.853 -0.452", "H -2.215 -0.840 1.494", "H 0.597 -0.709 -2.292", "H 1.885 2.345 0.255", "H 3.426 -0.632 0.014", "H 0.910 -3.309 -0.396", "H -1.660 0.845 -0.710", "H 1.234 1.852 1.651", "H 2.456 1.021 0.930", "H -3.137 -0.401 -1.611", "H -1.662 -0.928 -1.612", "H 1.265 1.439 -1.631", "H 1.129 2.978 -1.939", "H -2.141 -3.191 1.315", "H -0.635 2.205 2.460"]}, "run_times": ["search by a learned potential (OrbMol-v2) plus a model of solvation (30 atoms): 1,016 s on 32 vCPUs (AMD EPYC).", "convergence of saddles, with the descents to their ends, by B3LYP-D4 in C-PCM water, in PySCF, 6 runs (30 atoms): 519 to 634 s each on 16 vCPUs (AMD EPYC, Intel Xeon).", "relaxation of the lowest candidates by B3LYP-D4 in C-PCM water, in PySCF, 7 runs (30 atoms): 53 to 533 s each on 16 vCPUs (AMD EPYC, Intel Xeon).", "vibrations by B3LYP-D4 in C-PCM water, in PySCF, 12 runs (30 atoms): 485 to 1,037 s each on 32 vCPUs (AMD EPYC, Intel Xeon).", "search by a learned potential (OrbMol-v2) plus a model of solvation, 2 runs (15 atoms): 170 to 392 s each on 16 vCPUs (AMD EPYC).", "relaxation of the lowest candidates by B3LYP-D4 in C-PCM water, in PySCF, 5 runs (2 to 15 atoms): 12 to 198 s each on 4 vCPUs (AMD EPYC, Intel Xeon).", "vibrations by B3LYP-D4 in C-PCM water, in PySCF (15 atoms): 179 s on 16 vCPUs (AMD EPYC).", "vibrations by B3LYP-D4 in C-PCM water, in PySCF, 4 runs (2 to 15 atoms): 7 to 311 s each on 4 vCPUs (AMD EPYC).", "search by a learned potential (OrbMol-v2) plus a model of solvation, 3 runs (2 to 9 atoms): 11 to 204 s each on 4 vCPUs (AMD EPYC).", "def2-TZVPD single points in PySCF, in four functionals in SMD water, and in ωB97M-V also in C-PCM and a vacuum, 12 runs (30 atoms): 577 to 897 s each on 8 vCPUs (AMD EPYC, Intel Xeon).", "def2-TZVPD single points in PySCF, in four functionals in SMD water, and in ωB97M-V also in C-PCM and a vacuum, 5 runs (2 to 15 atoms): 11 to 300 s each on 4 vCPUs (AMD EPYC)."]}